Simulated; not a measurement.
{"film": "amorphous In–Al oxide (In:Al = 2:1)", "defect": "one added H", "series": "Added H atoms in amorphous In–Al oxide (In:Al = 2:1), from site to site", "method": "Plane-wave PAW DFT in our DFT code, at the one k-point (¼, ¼, ¼) and at the film's own fixed lattice. r²SCAN found the structures, with the middle of a smooth cutoff at 330 eV in the searches and then at 540 eV. HSE06, DD-PBE0 and HISS are single points at those structures, at 510 eV. DD-PBE0 has 1/ε∞ = 0.284 of exact exchange, by the film's calculated ε∞, and HISS is a double range-separated hybrid. An even number of electrons was relaxed without spin, and then tested for a lower magnetic state in r²SCAN, but in the hybrids only at saddles with a narrow gap. \"HSE06, relaxed\" is no single point, but has each structure converged again in HSE06. At each charge DFT relaxed starting structures about the site, and for a full shell that stayed there a learned potential proposed more. The lowest form at the site was taken, which needn't be the lowest in the cell. Where hops were searched, it then settled, step by step, into any lower minimum that it reaches with its electrons kept, either over less than 0.2 eV or, if that minimum is no hop away, by a way no higher than its lowest hop. Values are for the settled form unless they say otherwise. H was searched throughout one sphere, of radius 3.5 Å about an O, so its forms lie at different places. At +1 it's a hydroxyl. At −1 it was searched as H⁻ on metal, and separately as a hydroxyl beside two electrons that metals trap within 4.2 Å of the H, and a level takes the lower of those in each method unless it says otherwise. That second search mostly began by drawing two metals together as the O between them made way, or by making room for a lone pair on any Sn, Sb or Ge. It had no learned potential, hops or settling, so how fast its form arises is unknown, and charge 0 wasn't started from it. A hop moves an O or H by over 1.5 Å to another site, or changes what an H is bonded to. It keeps any trapped electrons at every minimum and saddle on its way, and in r²SCAN has a barrier back of at least 0.15 eV. Its barrier is r²SCAN's highest saddle over the start, with no zero-point energy or correction for images. Where it has several, those within 0.1 eV of that one were tested too, and some lower ones, as where its prefactor is large. Its rate adds the waiting time over any of them that lengthens the wait by a quarter or more in some method. An untested one may still be the slowest. A rate is along that one way, and counts no time in any minimum but the start. A hop's end may fall further. A single hop may be undone, so these aren't the activation energies of diffusion. Climbing-image nudged elastic bands (NEBs) ran towards the likeliest neighbouring minima. A saddle was sought at each hump, and any that converged was relaxed down both sides, until saddles, or NEBs with no hump, joined the two ends, or a few rounds had run. The lowest hops found are given, with each sort of end in turn. Rates are from harmonic transition-state theory with quantum modes and no thermal expansion, times Skodje and Truhlar's tunnelling factor for a parabolic barrier. A prefactor is one saddle's rate divided by exp(−barrier/kT), so it includes the zero-point energy, which the barrier leaves out. Every method's rate has r²SCAN's prefactor, in which any other mode within 15 cm⁻¹ of zero counts as 15. The modes are the whole cell's, at the lower cutoff. Structures and charges are r²SCAN's. A metal counts as bonded to O and to H within 2.65 and 2.45 Å for In and 2.35 and 2.2 Å for Al. A bond to O is broken or made if it passes that by 0.15 Å on both sides. Coordinates are in Å from the O, the vacant site, the H or the middle of two H.", "film's_making": "The film is modelled by 6 cubic and periodic cells of 150 atoms, with no surface and no hydrogen of their own. They're fully oxidised (In at +3, Al at +3), so no cation dopes them, and they have no carriers. A learned potential cooled each from a melt, at 30 K/ps from 1,900 to 700 K, at no pressure. Its cations began mixed at random, and cells so small can't show whether they would separate. r²SCAN relaxed the cells to zero pressure, though a cube keeps a shear stress, mostly of 1 to 2 GPa, and aged them: it put a vacancy (neutral, and +2) or a proton at each O, or a hydride beside each metal atom, relaxed, undid that and relaxed again, and kept forms that were over 0.04 eV lower with no O–O or metal–metal bond. A wider search can still find lower ones. A sputtered or ALD film isn't made so, and its structure may differ.", "known_errors": "A random sample of defects was repeated, across some tens of amorphous oxides of In or Sn with various other cations. At the same structures, 55 r²SCAN barriers differed in VASP by 0.04 eV (root mean square; 5% of their mean). Against the RPA at the same structures, 227 barriers differed by 14% of their mean in r²SCAN, 8% in HSE06, 7% in DD-PBE0 and 18% in HISS (root mean squares). On average r²SCAN's were 7% lower, and HISS's 7% higher. The following tests are of the same methods in amorphous In–Ga–Zn oxides, and not in this film. At 34 sites r²SCAN's search was repeated with twice the effort and another seed. Of their 50 lowest barriers, 37 stayed within 0.05 eV. The rest moved by a median of 24%, and three several-fold, mostly as the defect began in another form. At the full cutoff and with opposite finite differences, 12 hops' r²SCAN prefactors moved by 0.08 of a decade (root mean square; 20%), but the harmonic approximation itself wasn't tested. Converged again in cells eight times as large, in r²SCAN at the lower cutoff, 61 barriers moved by 0.10 eV (root mean square; 12% of their mean), and most where the defect rearranges the film widely. Nine more had saddles whose filled level lay over r²SCAN's conduction edge or within 0.3 eV of it, and at least four of those ionised. Even with their electrons kept at the defect, the nine fell by 25% on average (17% in HSE06 at those structures), and two by over 75%. ", "lab_check": "Nothing that this method gives for defects in this film has been checked against measurements. Against six measured amorphous oxides with Sn or Mg, HSE06's gaps were on average 31% too narrow, and HISS's and DD-PBE0's 12 and 15% off (root mean squares). What follows is of the same method in oxides of In, Ga and Zn alone. We found no measurement of single hops in a film, or of H⁻'s, so only H⁺'s long-range diffusion was tested. For H⁺ in crystalline In₂O₃, HSE06's diffusivity at 450 °C was 6 times the measured one, within our bar of 30 times, but its activation energy was 44% (0.21 eV) too high, which misses our bar of 25%. In amorphous InGaZnO₄, HSE06's diffusivity (a geometric mean of eight cells) was off from four measured ones by a factor of 12 (from the logarithms' root mean square), within the bar of 30, being about 12 times too low at 100 °C and 19 times too high at 400. Its activation energy was 54% (0.44 eV) over the slope through those four, which misses the bar of 25%, and the other methods' were 46 to 68% over. The search was widened after the first comparison, in which HSE06 had a factor of 14 and 61%. The four are from one study, by way of a later paper's figure, of films rich in H whose ratio we took to be 1:1:1, and don't lie on one line: deuterium's slope up to 200 °C is 0.89 eV, and H's from 300 °C is 1.29. In crystalline ZnO, where we set no bar as measured slopes disagree, HSE06's diffusivity at 300 °C was about 85 times two measured ones, which traps may lower. Models of films' anneals and transistors' drift that were built on like calculations have missed their tests against measurements.", "cell": {"atoms": "In40 Al20 O90", "side_Å": 12.38, "film's_density_g/cm³": 5.73}, "site": "cell 2, site 137, an O that was chosen at random, apart from its cell's others", "charges": [{"charge": "+1", "start": {"hydrogen_is": "a hydroxyl", "hydrogen": [{"nearest_O_Å": 0.969, "next_O_Å": 2.4, "between_those_O_Å": 3.29, "nearest_O's_metals": "Al at 1.97 Å (5 O), In at 2.25 Å (6 O), In at 2.60 Å (6 O)", "Bader_charge_e": 0.56}]}, "search": "15 relaxations at neighbouring places, 24 NEBs and 30 saddles", "hops": [{"hop": "the proton moves to another O", "saddles_on_the_way": 1, "H_moves_Å": [2.55], "film's_change": {"furthest_move": "O by 0.66 Å", "move_over_0.5_Å": "1 O and 1 In", "bonds_made": "1 In–O"}, "saddle": {"its_unstable_mode_moves_most": "H", "hydrogen": [{"nearest_O_Å": 1.2, "next_O_Å": 1.27, "between_those_O_Å": 2.43, "nearest_O's_metals": "Al at 1.76 Å (4 O), In at 2.31 Å (6 O), In at 2.44 Å (6 O)", "Bader_charge_e": 0.59}], "atoms_within_3.5_Å_of_the_moving_H_xyz": "H 0.00 0.00 0.00; O -0.30 1.06 -0.47; O 0.16 -0.93 0.85; In -0.92 0.63 1.85; O 2.41 0.11 0.16; Al -0.39 1.20 -2.22; In 1.86 -1.14 -1.45; Al 1.91 -1.07 1.49; In 1.75 2.09 -0.12; O 0.86 1.75 1.96; O 1.22 0.52 -2.57; O -0.88 -1.75 -2.30; O -2.89 0.85 1.05; In -2.43 -2.13 -0.93", "imaginary_wavenumber_cm⁻¹": 980}, "end": {"hydrogen_is": "a hydroxyl", "hydrogen": [{"nearest_O_Å": 0.976, "next_O_Å": 2.08, "between_those_O_Å": 2.94, "nearest_O's_metals": "Al at 1.79 Å (4 O), In at 2.45 Å (6 O), In at 2.61 Å (6 O)", "Bader_charge_e": 0.57}]}, "end_over_the_start_eV": {"r²SCAN": 0.38, "HSE06": 0.39, "DD-PBE0": 0.4, "HISS": 0.45, "HSE06, relaxed": 0.39}, "barrier_eV": {"r²SCAN": 0.6, "HSE06": 0.59, "DD-PBE0": 0.61, "HISS": 0.67, "HSE06, relaxed": 0.59}, "barrier's_range_across_methods": {"eV": 0.08, "percent_of_their_mean": 12}, "zero-point_change_eV": -0.11, "rates": {"100 °C": {"prefactor_THz": 100.0, "log10_of_the_rate_per_second": {"r²SCAN": 5.9, "HSE06": 6.0, "DD-PBE0": 5.7, "HISS": 5.0, "HSE06, relaxed": 6.0}, "range_in_decades": 1.0, "H's_rate_over_D's": 4.5}, "250 °C": {"prefactor_THz": 29.0, "log10_of_the_rate_per_second": {"r²SCAN": 7.7, "HSE06": 7.7, "DD-PBE0": 7.6, "HISS": 7.0, "HSE06, relaxed": 7.7}, "range_in_decades": 0.7, "H's_rate_over_D's": 3.0}, "400 °C": {"prefactor_THz": 15.0, "log10_of_the_rate_per_second": {"r²SCAN": 8.7, "HSE06": 8.7, "DD-PBE0": 8.6, "HISS": 8.2, "HSE06, relaxed": 8.7}, "range_in_decades": 0.6, "H's_rate_over_D's": 2.4}}}, {"hop": "the proton moves to another O", "saddles_on_the_way": 1, "H_moves_Å": [1.31], "film's_change": {"furthest_move": "O by 0.78 Å", "move_over_0.5_Å": "1 O and 1 In", "bonds_broken": "1 In–O", "bonds_made": "2 In–O"}, "saddle": {"its_unstable_mode_moves_most": "H", "hydrogen": [{"nearest_O_Å": 1.246, "next_O_Å": 1.25, "between_those_O_Å": 2.48, "nearest_O's_metals": "Al at 1.90 Å (5 O), In at 2.15 Å (5 O)", "Bader_charge_e": 0.6}], "atoms_within_3.5_Å_of_the_moving_H_xyz": "H 0.00 0.00 0.00; O 0.36 1.17 -0.24; O -0.19 -1.15 0.46; In -0.24 0.26 2.36; O 1.76 0.09 1.69; Al 2.14 1.40 0.38; In 2.09 -1.58 0.23; Al -0.64 -2.58 -0.69; O -1.08 -1.44 -2.18; O 2.98 0.15 -0.59; In -0.68 3.00 0.22; O -1.27 2.06 2.07; In -2.33 0.43 -2.15; O 1.13 -2.83 -1.09; O -2.39 -0.57 2.28; O -3.31 0.59 -0.23; In 1.91 1.43 -2.53", "imaginary_wavenumber_cm⁻¹": 1168}, "end": {"hydrogen_is": "a hydroxyl", "hydrogen": [{"nearest_O_Å": 0.977, "next_O_Å": 1.99, "between_those_O_Å": 2.89, "nearest_O's_metals": "Al at 1.88 Å (6 O), In at 2.40 Å (5 O), In at 2.44 Å (6 O)", "Bader_charge_e": 0.6}]}, "end_over_the_start_eV": {"r²SCAN": 0.27, "HSE06": 0.35, "DD-PBE0": 0.38, "HISS": 0.47}, "barrier_eV": {"r²SCAN": 0.65, "HSE06": 0.75, "DD-PBE0": 0.8, "HISS": 0.95, "HSE06, relaxed": 0.74}, "barrier's_range_across_methods": {"eV": 0.29, "percent_of_their_mean": 38}, "zero-point_change_eV": -0.16, "rates": {"100 °C": {"prefactor_THz": 9500.0, "log10_of_the_rate_per_second": {"r²SCAN": 7.1, "HSE06": 5.9, "DD-PBE0": 5.2, "HISS": 3.2, "HSE06, relaxed": 6.0}, "range_in_decades": 3.9, "H's_rate_over_D's": 6.2}, "250 °C": {"prefactor_THz": 1800.0, "log10_of_the_rate_per_second": {"r²SCAN": 9.0, "HSE06": 8.1, "DD-PBE0": 7.6, "HISS": 6.1, "HSE06, relaxed": 8.1}, "range_in_decades": 2.8, "H's_rate_over_D's": 3.4}, "400 °C": {"prefactor_THz": 800.0, "log10_of_the_rate_per_second": {"r²SCAN": 10.0, "HSE06": 9.3, "DD-PBE0": 8.9, "HISS": 7.8, "HSE06, relaxed": 9.4}, "range_in_decades": 2.2, "H's_rate_over_D's": 2.6}}, "notes": ["At the end, relaxing in HSE06 led to another structure, with a move of 1.4 Å, so that has no value."]}, {"hop": "the proton moves to another O", "saddles_on_the_way": 3, "H_moves_Å": [2.21], "film's_change": {"furthest_move": "O by 0.86 Å", "move_over_0.5_Å": "1 O", "bonds_broken": "2 Al–O", "bonds_made": "1 In–O"}, "saddle": {"its_unstable_mode_moves_most": "H", "hydrogen": [{"nearest_O_Å": 1.217, "next_O_Å": 1.28, "between_those_O_Å": 2.47, "nearest_O's_metals": "Al at 1.94 Å (6 O), In at 2.26 Å (6 O), In at 2.32 Å (5 O), In at 2.58 Å (6 O)", "Bader_charge_e": 0.61}], "atoms_within_3.5_Å_of_the_moving_H_xyz": "H 0.00 0.00 0.00; O -0.27 -1.03 -0.59; O -0.07 1.18 0.49; In -1.78 1.05 -0.75; O -0.23 1.10 -2.29; Al -0.06 -2.46 0.71; O 0.35 -1.34 2.19; In 0.60 -0.80 -2.66; O 2.38 -0.16 -1.83; O 1.75 -2.63 0.34; O -2.13 -2.28 0.73; In 2.32 1.76 -1.37; In 2.54 -1.24 1.62; In -2.03 -2.32 -1.39; O -3.03 0.97 1.15; O -2.90 -0.48 -1.73; In 0.09 0.40 3.42; In -0.12 3.18 1.36", "imaginary_wavenumber_cm⁻¹": 1216}, "end": {"hydrogen_is": "a hydroxyl", "hydrogen": [{"nearest_O_Å": 0.981, "next_O_Å": 1.96, "between_those_O_Å": 2.82, "nearest_O's_metals": "Al at 1.98 Å (6 O), In at 2.39 Å (6 O), In at 2.43 Å (6 O), In at 2.45 Å (6 O)", "Bader_charge_e": 0.6}]}, "end_over_the_start_eV": {"r²SCAN": 0.71, "HSE06": 0.75, "DD-PBE0": 0.74, "HISS": 0.75, "HSE06, relaxed": 0.75}, "barrier_eV": {"r²SCAN": 1.02, "HSE06": 1.03, "DD-PBE0": 1.03, "HISS": 1.03, "HSE06, relaxed": 1.03}, "barrier's_range_across_methods": {"eV": 0.01, "percent_of_their_mean": 1}, "zero-point_change_eV": -0.12, "rates": {"100 °C": {"prefactor_THz": 3300.0, "log10_of_the_rate_per_second": {"r²SCAN": 1.7, "HSE06": 1.6, "DD-PBE0": 1.5, "HISS": 1.6, "HSE06, relaxed": 1.6}, "range_in_decades": 0.1, "H's_rate_over_D's": 6.7}, "250 °C": {"prefactor_THz": 740.0, "log10_of_the_rate_per_second": {"r²SCAN": 5.0, "HSE06": 5.0, "DD-PBE0": 4.9, "HISS": 4.9, "HSE06, relaxed": 5.0}, "range_in_decades": 0.1, "H's_rate_over_D's": 3.6}, "400 °C": {"prefactor_THz": 360.0, "log10_of_the_rate_per_second": {"r²SCAN": 6.9, "HSE06": 6.9, "DD-PBE0": 6.8, "HISS": 6.8, "HSE06, relaxed": 6.8}, "range_in_decades": 0.1, "H's_rate_over_D's": 2.7}}}]}, {"charge": "−1", "start": {"hydrogen_is": "H on metal", "hydrogen": [{"nearest_O_Å": 2.538, "its_metals": "In at 1.91 Å (5 O), In at 2.17 Å (5 O)", "Bader_charge_e": -0.48}]}, "search": "22 relaxations at neighbouring places, 16 NEBs and 19 saddles", "ionising": "It can give electrons to the conduction band, as it becomes a hydroxyl. In r²SCAN the lowest such way found has its top 1.01 eV over the start. That is only an upper bound, and has no rate, since the band lies well over its true edge at this k-point. That way is lower than any hop that was found at this charge, so in r²SCAN it would probably ionise first.", "hops": [{"hop": "from H on metal to a hydroxyl", "saddles_on_the_way": 1, "H_moves_Å": [3.58], "film's_change": {"furthest_move": "O by 0.97 Å", "move_over_0.5_Å": "1 O and 1 In", "bonds_broken": "3 In–O", "bonds_made": "1 In–O"}, "saddle": {"its_unstable_mode_moves_most": "H", "hydrogen": [{"nearest_O_Å": 1.582, "its_metals": "In at 1.78 Å (3 O), In at 2.21 Å (5 O)", "Bader_charge_e": -0.11}], "atoms_within_3.5_Å_of_the_moving_H_xyz": "H 0.00 0.00 0.00; O -0.63 -0.60 1.32; In -0.02 0.69 -1.64; In 0.97 -1.79 0.88; O 2.69 -0.42 0.73; O -0.89 2.69 0.02; In -2.62 -0.79 0.86; O -2.81 0.67 -0.70; O -1.36 -0.43 -2.76; O 2.14 2.46 0.20; Al 3.27 1.16 0.22", "imaginary_wavenumber_cm⁻¹": 658}, "end": {"hydrogen_is": "a hydroxyl", "hydrogen": [{"nearest_O_Å": 0.973, "next_O_Å": 2.18, "between_those_O_Å": 3.15, "nearest_O's_metals": "In at 2.14 Å (5 O), In at 2.26 Å (4 O)", "Bader_charge_e": 0.6}], "trapped_electrons": {"of_the_highest_filled_level": "In with 3 O has 24% (and gains 0.70 e), In with 4 O has 16% (and gains 0.43 e)", "closest_of_those_metals": "In–In at 2.92 Å, against 3.70 in the perfect film"}}, "end_over_the_start_eV": {"r²SCAN": -0.54, "HSE06": -0.67, "DD-PBE0": -0.66, "HISS": -0.63, "HSE06, relaxed": -0.69}, "barrier_eV": {"r²SCAN": 1.15, "HSE06": 1.13, "DD-PBE0": 1.15, "HISS": 1.21, "HSE06, relaxed": 1.11}, "barrier's_range_across_methods": {"eV": 0.1, "percent_of_their_mean": 8}, "zero-point_change_eV": -0.02, "rates": {"100 °C": {"prefactor_THz": 33.0, "log10_of_the_rate_per_second": {"r²SCAN": -2.0, "HSE06": -1.7, "DD-PBE0": -2.0, "HISS": -2.8, "HSE06, relaxed": -1.5}, "range_in_decades": 1.3, "H's_rate_over_D's": 1.6}, "250 °C": {"prefactor_THz": 29.0, "log10_of_the_rate_per_second": {"r²SCAN": 2.4, "HSE06": 2.6, "DD-PBE0": 2.4, "HISS": 1.8, "HSE06, relaxed": 2.7}, "range_in_decades": 0.9, "H's_rate_over_D's": 1.4}, "400 °C": {"prefactor_THz": 27.0, "log10_of_the_rate_per_second": {"r²SCAN": 4.8, "HSE06": 5.0, "DD-PBE0": 4.8, "HISS": 4.4, "HSE06, relaxed": 5.1}, "range_in_decades": 0.7, "H's_rate_over_D's": 1.4}}}, {"hop": "H moves among the metals", "saddles_on_the_way": 1, "H_moves_Å": [3.17], "film's_change": {"furthest_move": "O by 0.69 Å", "move_over_0.5_Å": "3 O and 1 In", "bonds_broken": "1 In–O", "bonds_made": "2 In–O"}, "saddle": {"its_unstable_mode_moves_most": "H", "hydrogen": [{"nearest_O_Å": 2.328, "its_metals": "In at 1.99 Å (6 O), In at 2.07 Å (5 O)", "Bader_charge_e": -0.44}], "atoms_within_3.5_Å_of_the_moving_H_xyz": "H 0.00 0.00 0.00; In -0.18 1.77 0.90; In -1.20 -0.34 -1.66; O 1.72 1.40 -0.72; O -1.39 -1.95 -0.20; O -1.79 1.53 -0.58; O 1.94 -1.65 0.12; Al 2.58 -0.05 -0.31; O -0.45 0.89 2.81; In 0.24 -3.07 0.26; O -0.34 1.39 -2.75; O -0.10 3.43 -0.52; Al -1.19 2.70 -1.85", "imaginary_wavenumber_cm⁻¹": 174}, "end": {"hydrogen_is": "H on metal", "hydrogen": [{"nearest_O_Å": 2.493, "its_metals": "In at 1.77 Å (5 O)", "Bader_charge_e": -0.43}]}, "end_over_the_start_eV": {"r²SCAN": 0.97, "HSE06": 1.02, "DD-PBE0": 1.05, "HISS": 1.14, "HSE06, relaxed": 1.0}, "barrier_eV": {"r²SCAN": 1.28, "HSE06": 1.34, "DD-PBE0": 1.36, "HISS": 1.47, "HSE06, relaxed": 1.33}, "barrier's_range_across_methods": {"eV": 0.19, "percent_of_their_mean": 14}, "zero-point_change_eV": -0.04, "rates": {"100 °C": {"prefactor_THz": 37.0, "log10_of_the_rate_per_second": {"r²SCAN": -3.7, "HSE06": -4.5, "DD-PBE0": -4.9, "HISS": -6.3, "HSE06, relaxed": -4.4}, "range_in_decades": 2.6, "H's_rate_over_D's": 1.1}, "250 °C": {"prefactor_THz": 33.0, "log10_of_the_rate_per_second": {"r²SCAN": 1.2, "HSE06": 0.6, "DD-PBE0": 0.4, "HISS": -0.7, "HSE06, relaxed": 0.7}, "range_in_decades": 1.9, "H's_rate_over_D's": 1.1}, "400 °C": {"prefactor_THz": 31.0, "log10_of_the_rate_per_second": {"r²SCAN": 3.9, "HSE06": 3.5, "DD-PBE0": 3.3, "HISS": 2.5, "HSE06, relaxed": 3.5}, "range_in_decades": 1.5, "H's_rate_over_D's": 1.1}}}]}], "note_on_the_runs": "A run of rough relaxations has up to four, with the time of all and the steps of the longest.", "run_times": ["rough r²SCAN relaxations of a search, in our DFT code, 10 runs (151 atoms): 209 to 696 s each on 4 vCPUs (AMD EPYC, AMD EPYC 9755, Intel Xeon).", "rough r²SCAN bands, with their saddles and descents, in our DFT code, 40 runs (151 atoms): 154 to 3,709 s each on 4 vCPUs (AMD EPYC, AMD EPYC 9755, Intel Xeon).", "r²SCAN saddle search and single point, in our DFT code, 6 runs (151 atoms): 170 to 301 s each on 8 vCPUs (AMD EPYC, AMD EPYC 9755).", "single points in HSE06, DD-PBE0, HISS, with the search for lower states, in our DFT code, 10 runs (151 atoms): 34 to 46 s each on one H100.", "HSE06 saddle search and single point, in our DFT code, 5 runs (151 atoms): 25 to 37 s each on one H100.", "r²SCAN relaxation and single point, in our DFT code, 5 runs (151 atoms): 141 to 428 s each on 8 vCPUs (AMD EPYC, AMD EPYC 9755, Intel Xeon).", "HSE06 relaxation and single point, in our DFT code, 5 runs (151 atoms): 19 to 30 s each on one H100.", "the whole cell's rough r²SCAN force constants, by finite differences, in our DFT code, 7 runs (151 atoms): 133 to 160 s each on one H100."]}